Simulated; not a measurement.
{"formula": "NaPtCd2", "space_group": "Fm-3m", "property": "plasma frequency and Fermi velocity", "method": {"name": "r²SCAN", "program": "The DFT code and BoltzTraP2 26.3.1", "known_error": "In our tests on 28 metals, its plasma frequencies missed the measured ones by 13% in the median and were mostly too high, most of all in the magnets Fe and FeSn, at 1.7 and 2.6 times the measured."}, "notes": ["BoltzTraP2 interpolated the bands from 104 irreducible k-points. The sums over the Fermi surface are at 300 K, without spin–orbit coupling. The plasma frequency is Drude's, unscreened. All electrons are taken to have one mean free path λ, which isn't calculated. Correlations that make electrons heavier are left out."], "caution": "The crystal's structure or ground state is in some doubt; see the notes after the results.", "structure": {"cell": {"a": 6.681}, "sites": [["Na", "4a", 0, 0, 0], ["Pt", "4b", 0.5, 0.5, 0.5], ["Cd", "8c", 0.25, 0.25, 0.25]], "relaxed_in": "r²SCAN", "starting_structure": "a calculated one from the Open Quantum Materials Database"}, "values": {"plasma_frequency_eV": 7.14, "rms_fermi_velocity_1e5_m_per_s": 10.5, "resistivity_times_mean_free_path_1e-16_ohm_m2": 10.5}, "ground_state": {"method": "r²SCAN", "program": "dft", "energy_above_hull_meV_per_atom": 37, "magnetic_order": "none"}, "notes_on_the_results": {"notes": ["On their own k-mesh, these sums have 0.33 states per eV and atom at the Fermi level.", "The remaining notes are on the crystal's structure and ground state.", "Another structure of this formula, one built by analogy with a form of CaPdCd₂, in space group Pnma, lies 28 meV per atom below the crystal."]}, "run_times": {"this_property": ["r²SCAN single point with band energies, 3 runs (4 atoms, 9×9×9 k-mesh): from 4 s (bands at 45 k-points) to 7 s (bands at 320 k-points) on 4 vCPUs (AMD EPYC), summing to 16 s.", "BoltzTraP2, band interpolation and Boltzmann transport, 2 runs (4 atoms, 3 bands): 8 s (104 irreducible k-points) and 10 s (45 irreducible k-points) on 4 vCPUs (AMD EPYC).", "Together these used 2.3 vCPU-minutes."]}}